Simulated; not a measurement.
{"formula": "V12Ga3Al", "space_group": "Pmmm", "property": "magnetic ground state among collinear orders", "method": {"name": "r²SCAN", "program": "dft", "known_error": "On metals of V to Ni other than oxides and halides in our tests, it told rightly whether a magnet has a net moment or is an antiferromagnet in 82 of 96, made strong magnets' net moments 14% too large on average, and gave moments to 13 of 22 that have no magnetic order. Its competing phases and elements may have used any of our builds. Put on one zero, their energies agreed within 0.13 meV per atom in nine of ten, but about one magnetic run in fifty ended in another state."}, "notes": ["The moments are spins alone, and a site's is that within a sphere whose radius is about 0.4 of its atom's shortest bond.", "A label such as V1 counts that element's sites, in the structure's order.", "Plain r²SCAN's moments in the antiferromagnetic metals that we tested were about right where the measured ones are large, but 1 to 2 μB too high where those are about 2 μB or less. Plain r²SCAN also gives moments, small or large, to many metals that have no magnetic order."], "caution": "Some of these results are doubtful; see the notes after them.", "values": {"magnetic_order": "antiferromagnetic", "kind_of_order_is_decided_in_this_method": true, "net_moment_μB_per_formula_unit": 0.0, "site_moments_μB": {"V1": [1.25, -1.25], "V2": [1.2, -1.2], "V3": [1.17, -1.17], "V4": [1.12, -1.12]}, "list_of_orders": [{"order": "the ground state's order (spins opposed in all of the V3–V4 pairs at 2.40 Å)", "energy_meV_per_magnetic_atom": -19.3}, {"order": "parallel spins (0.3 to 0.6 μB on V)", "energy_meV_per_magnetic_atom": 0}]}, "structure": {"cell": {"a": 4.776, "b": 4.807, "c": 9.66}, "sites": [["V", "2m", 0, 0.2495, 0], ["V", "2n", 0, 0.2503, 0.5], ["V", "2s", 0.5, 0, 0.1252], ["V", "2s", 0.5, 0, 0.3733], ["V", "4x", 0.2534, 0.5, 0.25], ["Ga", "1f", 0.5, 0.5, 0], ["Ga", "2q", 0, 0, 0.25], ["Al", "1h", 0.5, 0.5, 0.5]], "relaxed_in": "r²SCAN", "starting_structure": "a calculated one from the Alexandria database"}, "ground_state": {"method": "r²SCAN", "program": "dft", "energy_above_hull_meV_per_atom": 49}, "notes_on_the_results": {"notes": ["By their coarse meshes of k-points, the list's energies can be several meV off.", "Spins are opposed in all of the V3–V4 pairs at 2.40 Å and in all of the V1–V1 pairs at 2.40 Å.", "This is the lowest state found from 61 collinear starts. The list's distances and energies, per magnetic atom, are from rougher runs with fewer k-points, on one structure close to the final one. With the two compared states relaxed and with the full k-points, this state lies 23 meV per magnetic atom below parallel spins. The atoms that count as magnetic here are 2/3 of the V.", "In its magnetic order, a distortion shifts atoms by up to 0.09 Å, which is averaged out in the structure that is given."]}}